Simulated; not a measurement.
{"formula": "PaAs", "space_group": "Fm-3m", "property": "phonon-limited electrical resistivity", "method": {"name": "Harmonic phonons and their coupling to the electrons by linear response in PBEsol, with spin–orbit coupling, and then the Boltzmann equation, whose result our own script scales to the converged plasma energy", "program": "dft", "known_error": "In our tests on 16 heavy metals it gave 0.6 to 1.3 times the measured resistivities, and typically 0.85 times, but no crystal in those tests has f electrons among its bands."}, "notes": ["The mesh of phonons stands for a supercell 16 Å wide. The electrons' smearing of 0.4 eV, with which the phonons were calculated, can hide a weak charge-density wave. For the sums over the Fermi surface, the phonons and their coupling were interpolated onto a much denser mesh.", "The wire is a square one along an edge of the cubic cell, whose walls scatter every electron diffusely. Wires in other directions may differ: in our two tests on cubic metals, they gave up to 7% more in NiAl, and about twice as much in ReO₃.", "In our tests on 19 superconductors, which were without spin–orbit coupling, λ in PBEsol missed the value inferred from experiment by a factor of 1.4 on average.", "It's in PBEsol since we don't run r²SCAN's linear response with spin–orbit coupling.", "The remaining notes are on the crystal's structure and ground state.", "Few compounds of Pa have been made, so a missing competing phase is likelier than usual.", "DFT can miss strong correlation in the 5f bands of protactinium, so the real states at the Fermi level may be quite different."], "caution": "Some of these results are doubtful; see the notes after them.", "structure": {"cell": {"a": 5.782}, "sites": [["Pa", "4a", 0, 0, 0], ["As", "4b", 0.5, 0.5, 0.5]], "relaxed_in": "r²SCAN", "starting_structure": "a calculated one from the Materials Project"}, "values": {"resistivity_300K_microohm_cm": 14, "resistivity_rise_300K_percent_per_K": 0.35, "resistivity_77K_microohm_cm": 2.5, "resistivity_of_8nm_wire_along_best_of_three_axes_300K_microohm_cm": 25, "current_weighted_mean_free_path_300K_nm": 15, "drude_lifetime_300K_fs": 59, "electronic_thermal_conductivity_by_wiedemann_franz_300K_W_per_m_K": 53, "plasma_energy_eV": 2.5, "root_mean_square_fermi_speed_1e6_m_per_s": 0.19, "states_of_both_spins_at_fermi_level_per_eV_per_atom": 1.43, "electron_phonon_coupling_lambda": 0.09, "transport_electron_phonon_coupling": 0.09, "phonon_energy_below_which_half_of_the_transport_coupling_lies_meV": 13, "phonon_energy_below_which_half_of_the_resistivity_at_77K_lies_meV": 12}, "ground_state": {"method": "r²SCAN", "program": "dft", "energy_above_hull_meV_per_atom": 0, "magnetic_order": "none"}, "notes_on_the_results": {"notes": ["The values aren't for the structure given, but for the one to which it relaxes again in PBEsol without spin–orbit coupling, where its volume is 3.1% smaller.", "In μΩ cm, the resistivity is 1207 times the transport coupling, λ_tr, over the square of the plasma energy in eV, times 0.97 for how fully 300 K excites the phonons, and times 0.77 for the rest: the current favours the states that scatter least, and the bands change within kT of the Fermi level. The rise with temperature and the value at 77 K are by Ziman's formula, which at 77 K lay 10 to 80% above the full Boltzmann equation in our tests.", "The mean free path isn't scaled to the converged plasma energy, and its convergence with the mesh for the Fermi surface wasn't checked. With an eighth of the points on the mesh for the Fermi surface, the resistivity comes out 3% lower, and the wire's differs by 3%. The density of states on the mesh for the Fermi surface is 9% above the converged one, so λ is probably about as much too high. The figure that is given for the states at the Fermi level is the converged one, and not the mesh's. There were 2 runs, in which the phonons' mesh, the k-points and the Fermi surface's mesh stood for supercells of the following widths. At 16, 49 and 121 Å, the Fermi surface wasn't well resolved, and λ was 0.086. The run at 16, 49 and 162 Å gave this result. The phonons' own mesh wasn't refined.", "PBEsol treats the f electrons of Pa as ordinary band electrons, which is wrong where they are nearly localised. Their repulsion, which is left out, makes them heavier and scatters the carriers, so the real resistivity may be several times higher."]}, "run_times": {"this_property": ["PBEsol single point (2 atoms, 6×6×6 k-mesh): 4 s on 4 vCPUs (Intel Xeon).", "PBEsol relaxation, 2 runs (2 atoms, 4 steps): 8 s (17×17×17 k-mesh) and 9 s (12×12×12 k-mesh) on 4 vCPUs (Intel Xeon).", "PBEsol+SOC DFPT electron–phonon coupling with its ground state, Boltzmann resistivity and Eliashberg equations, 2 runs (2 atoms, 12×12×12 k-mesh, 4×4×4 q-mesh): 4.6 min (30×30×30 fine k- and q-mesh) and 6.0 min (40×40×40 fine k- and q-mesh) on 60 vCPUs (Intel Xeon).", "Together these used 11 vCPU-hours."]}}